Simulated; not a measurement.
{"formula": "YAuSe2", "space_group": "Ama2", "property": "relaxed structure and formation energy", "method": {"name": "r²SCAN", "program": "dft", "known_error": "On compounds other than oxides and halides in our tests, it missed measured formation enthalpies by 0.06 eV per atom and volumes by 1.6% on average. Its competing phases and elements may have used any of our builds. Put on one zero, their energies agreed within 0.13 meV per atom in nine of ten, but about one magnetic run in fifty ended in another state."}, "notes": ["A learned potential took the relaxation's first steps, and DFT finished it. No distortion of lower symmetry was looked for, except any that an order of spins or orbitals brings, so the crystal may be unstable against one.", "The values with spin–orbit coupling rest on a further run, with no atom moved. All the others leave it out.", "The hull is built from a list of measured and predicted phases of these elements, in the same method. Most of those were relaxed by a learned potential and then loosely by DFT, which in a few left the potential's cell as it was.", "In our tests the cohesive energies of 22 transition metals missed by 0.4 eV per atom on average, and a compound carries its elements' errors in proportion.", "A label such as Se1 counts that element's sites, in the structure's order.", "The formation energy is relative to hcp Y (ferromagnetic in r²SCAN, unlike the real metal; the moments lower that metal by about 40 meV per Y atom), fcc Au and trigonal Se.", "The gap in r²SCAN is typically 20 to 30% too narrow, by our tests."], "caution": "Some of these results are doubtful; see the notes after them.", "values": {"formation_energy_eV_per_atom": -1.319, "energy_above_hull_meV_per_atom": 88, "cohesive_energy_eV_per_atom": 4.47, "band_gap_eV": 1.14, "gap_is_direct": false, "least_direct_gap_eV": 1.28, "density_g_per_cm3": 7.71, "volume_Å3_per_atom": 23.91, "magnetic_order": "none", "formation_energy_with_spin_orbit_eV_per_atom": -1.312, "band_gap_with_spin_orbit_eV": 1.05, "least_direct_gap_with_spin_orbit_eV": 1.24, "dimensions_of_bonding": 3, "is_polar": true, "nearest_neighbours_Å": {"Au–Se": 2.5, "Y–Se": 2.81}, "neighbours": {"Y": "7 Se (6 at 2.81 to 3.26 and 1 at 3.95 Å), 2 Au at 3.14 Å and 4 Y (2 at 3.91 and 2 at 3.92 Å)", "Au": "5 Se (2 at 2.50, 1 at 2.85 and 2 at 3.07 Å, the nearest two 174° apart) and 2 Y at 3.14 Å", "Se1": "1 Au at 2.85 Å and 4 Y (2 at 2.89 and 2 at 2.96 Å)", "Se2": "4 Au (2 at 2.50 and 2 at 3.07 Å, the nearest two 103° apart) and 3 Y (1 at 2.81, 1 at 3.26 and 1 at 3.95 Å)"}, "shortest_distances_of_other_pairs_Å": {"Au–Au": 3.91}, "lowest_mixture_of_other_formulas": [{"formula": "Y2Se3", "space_group": "Fddd", "share_of_atoms": 0.625, "formation_energy_eV_per_atom": -2.198, "structure_is_from": "the Materials Project"}, {"formula": "AuSe", "space_group": "C2/m", "share_of_atoms": 0.25, "formation_energy_eV_per_atom": -0.132, "structure_is_from": "the Materials Project"}, {"formula": "Au", "share_of_atoms": 0.125}], "energy_above_that_mixture_meV_per_atom": 88}, "structure": {"cell": {"a": 7.841, "b": 3.906, "c": 12.491}, "sites": [["Y", "4b", 0.25, 0.0133, 0], ["Au", "4a", 0, 0, 0.1959], ["Se", "4a", 0, 0, 0.4241], ["Se", "4b", 0.25, 0.1046, 0.6847]], "relaxed_in": "r²SCAN", "before_relaxation": {"source": "a calculated one from the Alexandria database", "space_group": "Ama2", "cell": {"a": 7.89, "b": 3.909, "c": 12.579}, "sites": [["Y", "4b", 0.25, 0.0119, 0], ["Au", "4a", 0, 0, 0.1967], ["Se", "4a", 0, 0, 0.4234], ["Se", "4b", 0.25, 0.0949, 0.683]]}}, "notes_on_the_results": {"notes": ["Through its 7 Se, Y shares faces with 2 Y, edges with 2 Y and 6 Au, and corners with 8 Y and 4 Au. Through its 5 Se, Au shares edges with 6 Y and 4 Au, and corners with 4 Y and 4 Au (Au–Se–Au 167°).", "Another structure of this formula, one built by analogy with a form of YAgSe₂, in space group Pnma, lies 32 meV per atom below the crystal. That structure has a formation energy of −1.350 eV per atom and 26.7 Å³ per atom, and is listed with 16 atoms in its primitive cell. On its own mesh of k-points, that structure's gap is 1.9 eV in r²SCAN.", "No moments survive from a start with parallel spins.", "The band gap is indirect, from the zone-boundary point k = (0, 0, 1) to the zone-boundary point k = (0.5, 0.5, 0.5). The least direct gap lies at a point near k = (0, 0.09, 1). Here k is in the reciprocal axes of the conventional cell."]}, "run_times": {"relaxation_and_ground_state": ["The learned potential PET-MAD, first guess at the structure, which DFT may not use (8 atoms): 13 s on 4 vCPUs (AMD EPYC).", "r²SCAN single point, 3 runs (8 atoms): from 16 s (45 k-points) to 33 s (240 k-points) on 4 vCPUs (Intel Xeon), summing to 75 s.", "r²SCAN relaxation (8 atoms, 48 k-points, 7 steps): 37 s on 4 vCPUs (Intel Xeon).", "r²SCAN single point with band energies, 5 runs (8 atoms, 48 k-points): from 19 s (bands at 7 k-points) to 46 s (bands at 82 k-points) on 4 vCPUs (Intel Xeon), summing to 2.2 min.", "r²SCAN+SOC single point with band energies (8 atoms, 45 k-points, bands at 12 k-points): 60 s on 4 vCPUs (Intel Xeon).", "r²SCAN+SOC single point with band energies (8 atoms, 45 k-points, with a search for the band edges over many further k-points): 51 s on 4 vCPUs (Intel Xeon).", "Together these used 25 vCPU-minutes."]}}